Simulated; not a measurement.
{"material": "amorphous Si₀.₆Dy₀.₄O₁.₅₄N₀.₁₇ on GaN", "family": "amorphous insulators on GaN and silicon carbide", "design": {"channel": "GaN", "host": "Si", "guest": "Dy", "share": 0.4, "nitrogen": 0.1}, "what": "one periodic stack of amorphous Si₀.₆Dy₀.₄O₁.₅₄N₀.₁₇ and GaN(0001), with two interfaces", "formula": "Dy17Ga120H18N129O73Si26", "method": "Quenched from the melt with the learned potential PET-MAD, and partly relaxed in r²SCAN (our DFT code) with the channel's inner planes held. The barriers use this stack's line-up, HSE06 edges for the channel, and dielectric-dependent PBE0 edges for the vibrating glass. The channel is two mirrored halves, whose backs are capped with hydrogen and face each other across a gap.", "check_against_measurements": {"summary": "Barriers for holes were compared with 18 photoemission values from three groups, mostly of simple oxides on GaN. A change of insulator within one group's values was 0.63 eV off, against 1.03 eV for predicting no change, but among the metal oxides alone it was hardly better than predicting no change. Barriers for electrons failed the same check (1.6 eV off, no better than no change), and oxynitrides, the interface's own dipole and the other properties are unchecked.", "properties": {"barrier for holes": {"bar": "missed, with an error in a change of 0.63 eV, where 0.5 was allowed and predicting no change gives 1.03", "least_change_taken_as_resolved": "0.65 eV"}}, "failed": {"barrier for electrons": "an error in a change of 1.63 eV, against a bar of 0.50 and 1.60 for predicting no change"}}, "known_limit": "Against 12 measured cases on GaN and SiC, ten of this method's conduction edges were within about 0.8 eV, as often high as low. MgO's was about 3 eV too low, and that of an oxide of Al and Ti 1.5 eV too high. So a change in the barrier for electrons between insulators was no better than predicting none. Where our DFT code holds a lanthanide's 4f shell in the core, it uses pslibrary's PAW files with an added f projector. That projector was set by agreement with VASP, so a repeat in VASP isn't wholly independent.", "caveats": ["The learned potential treated Dy as Y. DFT has Dy with its 4f shell in the core, so the edges leave out any 4f levels.", "By our own rule, a cell is partly crystallised if its cations' strongest Bragg peak is over half a perfect crystal's. Glassy ones have 0.15 to 0.4 of it, and some lie between.", "The hybrid's gaps of these glasses can miss those of real films by about 2 eV either way. Silica's is 9.9 eV against a measured 8.9 (Afanas'ev and Stesmans, 2000), and MgO's barriers on GaN are 2.3 eV for holes and 0.1 for electrons, against a measured 1.2 and 2.8 (Supardan and colleagues, 2019)."], "against_photoemission": "This very pair wasn't compared. In the check's SiO₂ on GaN, the barrier for holes is within 0.1 eV of the median of 2 series of measurements (whose values span 1.2 eV). Nitrogen moves the valence edge, and this design may miss by another amount.", "quench_ps": 13.8, "partly_crystallised": false, "strongest_bragg_peak_of_the_cations": 0.174, "barriers_ev": {"electrons": 3.658, "holes": -0.093}, "r2scan_gap_at_one_k_point_ev": 0.39, "largest_force_left_ev_angstrom": 0.192, "structure_from_learned_potential": {"lattice_angstrom": [[9.567, 5.524, 0.0], [-9.567, 5.524, 0.0], [0.0, 0.0, 47.748]], "sites_fractional": [["Ga", 0.0046, 0.5094, 0.584], ["Ga", 0.1688, 0.8444, 0.5854], ["Ga", 0.99, 0.9948, 0.5892], ["Ga", 0.1589, 0.334, 0.5885], ["Ga", 0.3318, 0.6753, 0.5895], ["Ga", 0.3345, 0.1655, 0.5867], ["Ga", 0.4988, 0.503, 0.5888], ["Ga", 0.6618, 0.8386, 0.5873], ["Ga", 0.5059, 0.0104, 0.5867], ["Ga", 0.6683, 0.3377, 0.5855], ["Ga", 0.8351, 0.6653, 0.5898], ["Ga", 0.8347, 0.1747, 0.5889], ["N", 0.1715, 0.6772, 0.5724], ["N", 0.3383, 0.0061, 0.5727], ["N", 0.1626, 0.1656, 0.5765], ["N", 0.3291, 0.5031, 0.5765], ["N", 0.4974, 0.837, 0.5737], ["N", 0.4978, 0.3365, 0.5745], ["N", 0.6674, 0.671, 0.5761], ["N", 0.8301, 0.0049, 0.575], ["N", 0.671, 0.1728, 0.5726], ["N", 0.8341, 0.504, 0.5731], ["N", 0.9953, 0.8339, 0.5742], ["N", 0.0003, 0.3381, 0.5736], ["Ga", 0.1686, 0.6685, 0.5325], ["Ga", 0.3345, 0.0006, 0.5324], ["Ga", 0.1656, 0.1661, 0.534], ["Ga", 0.3326, 0.5009, 0.5343], ["Ga", 0.4991, 0.8334, 0.5332], ["Ga", 0.4997, 0.3338, 0.5332], ["Ga", 0.6673, 0.6674, 0.5341], ["Ga", 0.8328, 0.0008, 0.5337], ["Ga", 0.6676, 0.167, 0.5327], ["Ga", 0.8333, 0.501, 0.5327], ["Ga", 0.9986, 0.8329, 0.5334], ["Ga", 0.9996, 0.3331, 0.5329], ["N", 0.0, 0.5, 0.5198], ["N", 0.1667, 0.8333, 0.5198], ["N", 0.0, 0.0, 0.5198], ["N", 0.1667, 0.3333, 0.5198], ["N", 0.3333, 0.6667, 0.5198], ["N", 0.3333, 0.1667, 0.5198], ["N", 0.5, 0.5, 0.5198], ["N", 0.6667, 0.8333, 0.5198], ["N", 0.5, 0.0, 0.5198], ["N", 0.6667, 0.3333, 0.5198], ["N", 0.8333, 0.6667, 0.5198], ["N", 0.8333, 0.1667, 0.5198], ["Ga", 0.0, 0.5, 0.4788], ["Ga", 0.1667, 0.8333, 0.4788], ["Ga", 0.0, 0.0, 0.4788], ["Ga", 0.1667, 0.3333, 0.4788], ["Ga", 0.3333, 0.6667, 0.4788], ["Ga", 0.3333, 0.1667, 0.4788], ["Ga", 0.5, 0.5, 0.4788], ["Ga", 0.6667, 0.8333, 0.4788], ["Ga", 0.5, 0.0, 0.4788], ["Ga", 0.6667, 0.3333, 0.4788], ["Ga", 0.8333, 0.6667, 0.4788], ["Ga", 0.8333, 0.1667, 0.4788], ["N", 0.1667, 0.6667, 0.4654], ["N", 0.3333, 1.0, 0.4654], ["N", 0.1667, 0.1667, 0.4654], ["N", 0.3333, 0.5, 0.4654], ["N", 0.5, 0.8333, 0.4654], ["N", 0.5, 0.3333, 0.4654], ["N", 0.6667, 0.6667, 0.4654], ["N", 0.8333, 1.0, 0.4654], ["N", 0.6667, 0.1667, 0.4654], ["N", 0.8333, 0.5, 0.4654], ["N", 0.0, 0.8333, 0.4654], ["N", 1.0, 0.3333, 0.4654], ["Ga", 0.1667, 0.6667, 0.4244], ["Ga", 0.3333, 1.0, 0.4244], ["Ga", 0.1667, 0.1667, 0.4244], ["Ga", 0.3333, 0.5, 0.4244], ["Ga", 0.5, 0.8333, 0.4244], ["Ga", 0.5, 0.3333, 0.4244], ["Ga", 0.6667, 0.6667, 0.4244], ["Ga", 0.8333, 1.0, 0.4244], ["Ga", 0.6667, 0.1667, 0.4244], ["Ga", 0.8333, 0.5, 0.4244], ["Ga", 0.0, 0.8333, 0.4244], ["Ga", 1.0, 0.3333, 0.4244], ["N", 0.0, 0.5, 0.411], ["N", 0.1667, 0.8333, 0.411], ["N", 0.0, 0.0, 0.411], ["N", 0.1667, 0.3333, 0.411], ["N", 0.3333, 0.6667, 0.411], ["N", 0.3333, 0.1667, 0.411], ["N", 0.5, 0.5, 0.411], ["N", 0.6667, 0.8333, 0.411], ["N", 0.5, 0.0, 0.411], ["N", 0.6667, 0.3333, 0.411], ["N", 0.8333, 0.6667, 0.411], ["N", 0.8333, 0.1667, 0.411], ["Ga", 0.0, 0.5, 0.37], ["Ga", 0.1667, 0.8333, 0.37], ["Ga", 0.0, 0.0, 0.37], ["Ga", 0.1667, 0.3333, 0.37], ["Ga", 0.3333, 0.6667, 0.37], ["Ga", 0.3333, 0.1667, 0.37], ["Ga", 0.5, 0.5, 0.37], ["Ga", 0.6667, 0.8333, 0.37], ["Ga", 0.5, 0.0, 0.37], ["Ga", 0.6667, 0.3333, 0.37], ["Ga", 0.8333, 0.6667, 0.37], ["Ga", 0.8333, 0.1667, 0.37], ["N", 0.1667, 0.6667, 0.3566], ["N", 0.3333, 1.0, 0.3566], ["N", 0.1667, 0.1667, 0.3566], ["N", 0.3333, 0.5, 0.3566], ["N", 0.5, 0.8333, 0.3566], ["N", 0.5, 0.3333, 0.3566], ["N", 0.6667, 0.6667, 0.3566], ["N", 0.8333, 1.0, 0.3566], ["N", 0.6667, 0.1667, 0.3566], ["N", 0.8333, 0.5, 0.3566], ["N", 0.0, 0.8333, 0.3566], ["N", 1.0, 0.3333, 0.3566], ["H", 0.3333, 1.0, 0.3353], ["H", 0.1667, 0.1667, 0.3353], ["H", 0.3333, 0.5, 0.3353], ["H", 0.5, 0.8333, 0.3353], ["H", 0.6667, 0.6667, 0.3353], ["H", 0.6667, 0.1667, 0.3353], ["H", 0.8333, 0.5, 0.3353], ["H", 0.0, 0.8333, 0.3353], ["H", 1.0, 0.3333, 0.3353], ["Ga", 0.0067, 0.4985, 0.9969], ["Ga", 0.1683, 0.8282, 0.0007], ["Ga", 0.998, 0.0064, 0.0018], ["Ga", 0.1726, 0.3293, 0.9981], ["Ga", 0.3344, 0.665, 0.0009], ["Ga", 0.3267, 0.153, 0.9995], ["Ga", 0.4986, 0.5002, 0.0015], ["Ga", 0.6689, 0.8292, 0.9995], ["Ga", 0.4963, 0.9947, 0.0032], ["Ga", 0.665, 0.3238, 0.9977], ["Ga", 0.8325, 0.6659, 0.007], ["Ga", 0.8309, 0.1634, 0.0037], ["N", 0.163, 0.6617, 0.0141], ["N", 0.3295, 0.9952, 0.015], ["N", 0.1708, 0.1658, 0.014], ["N", 0.3313, 0.4964, 0.0143], ["N", 0.5043, 0.8311, 0.0136], ["N", 0.4978, 0.3263, 0.01], ["N", 0.668, 0.666, 0.0155], ["N", 0.8289, 0.9966, 0.0158], ["N", 0.6661, 0.1669, 0.0151], ["N", 0.8327, 0.4954, 0.0106], ["N", 0.0001, 0.8355, 0.0123], ["N", 0.0038, 0.3312, 0.0116], ["Ga", 0.1662, 0.6657, 0.0544], ["Ga", 0.3327, 0.9999, 0.0553], ["Ga", 0.1679, 0.1679, 0.0546], ["Ga", 0.3323, 0.4994, 0.0546], ["Ga", 0.5009, 0.8326, 0.0545], ["Ga", 0.4996, 0.3319, 0.0535], ["Ga", 0.6657, 0.6675, 0.0559], ["Ga", 0.8321, 0.999, 0.0556], ["Ga", 0.6667, 0.1669, 0.0553], ["Ga", 0.8337, 0.4972, 0.0543], ["Ga", 0.002, 0.8356, 0.0549], ["Ga", 0.002, 0.3339, 0.0537], ["N", 0.0, 0.5, 0.0678], ["N", 0.1667, 0.8333, 0.0678], ["N", 0.0, 0.0, 0.0678], ["N", 0.1667, 0.3333, 0.0678], ["N", 0.3333, 0.6667, 0.0678], ["N", 0.3333, 0.1667, 0.0678], ["N", 0.5, 0.5, 0.0678], ["N", 0.6667, 0.8333, 0.0678], ["N", 0.5, 0.0, 0.0678], ["N", 0.6667, 0.3333, 0.0678], ["N", 0.8333, 0.6667, 0.0678], ["N", 0.8333, 0.1667, 0.0678], ["Ga", 0.0, 0.5, 0.1088], ["Ga", 0.1667, 0.8333, 0.1088], ["Ga", 0.0, 0.0, 0.1088], ["Ga", 0.1667, 0.3333, 0.1088], ["Ga", 0.3333, 0.6667, 0.1088], ["Ga", 0.3333, 0.1667, 0.1088], ["Ga", 0.5, 0.5, 0.1088], ["Ga", 0.6667, 0.8333, 0.1088], ["Ga", 0.5, 0.0, 0.1088], ["Ga", 0.6667, 0.3333, 0.1088], ["Ga", 0.8333, 0.6667, 0.1088], ["Ga", 0.8333, 0.1667, 0.1088], ["N", 0.1667, 0.6667, 0.1222], ["N", 0.3333, 1.0, 0.1222], ["N", 0.1667, 0.1667, 0.1222], ["N", 0.3333, 0.5, 0.1222], ["N", 0.5, 0.8333, 0.1222], ["N", 0.5, 0.3333, 0.1222], ["N", 0.6667, 0.6667, 0.1222], ["N", 0.8333, 1.0, 0.1222], ["N", 0.6667, 0.1667, 0.1222], ["N", 0.8333, 0.5, 0.1222], ["N", 0.0, 0.8333, 0.1222], ["N", 1.0, 0.3333, 0.1222], ["Ga", 0.1667, 0.6667, 0.1632], ["Ga", 0.3333, 1.0, 0.1632], ["Ga", 0.1667, 0.1667, 0.1632], ["Ga", 0.3333, 0.5, 0.1632], ["Ga", 0.5, 0.8333, 0.1632], ["Ga", 0.5, 0.3333, 0.1632], ["Ga", 0.6667, 0.6667, 0.1632], ["Ga", 0.8333, 1.0, 0.1632], ["Ga", 0.6667, 0.1667, 0.1632], ["Ga", 0.8333, 0.5, 0.1632], ["Ga", 0.0, 0.8333, 0.1632], ["Ga", 1.0, 0.3333, 0.1632], ["N", 0.0, 0.5, 0.1766], ["N", 0.1667, 0.8333, 0.1766], ["N", 0.0, 0.0, 0.1766], ["N", 0.1667, 0.3333, 0.1766], ["N", 0.3333, 0.6667, 0.1766], ["N", 0.3333, 0.1667, 0.1766], ["N", 0.5, 0.5, 0.1766], ["N", 0.6667, 0.8333, 0.1766], ["N", 0.5, 0.0, 0.1766], ["N", 0.6667, 0.3333, 0.1766], ["N", 0.8333, 0.6667, 0.1766], ["N", 0.8333, 0.1667, 0.1766], ["Ga", 0.0, 0.5, 0.2176], ["Ga", 0.1667, 0.8333, 0.2176], ["Ga", 0.0, 0.0, 0.2176], ["Ga", 0.1667, 0.3333, 0.2176], ["Ga", 0.3333, 0.6667, 0.2176], ["Ga", 0.3333, 0.1667, 0.2176], ["Ga", 0.5, 0.5, 0.2176], ["Ga", 0.6667, 0.8333, 0.2176], ["Ga", 0.5, 0.0, 0.2176], ["Ga", 0.6667, 0.3333, 0.2176], ["Ga", 0.8333, 0.6667, 0.2176], ["Ga", 0.8333, 0.1667, 0.2176], ["N", 0.1667, 0.6667, 0.231], ["N", 0.3333, 1.0, 0.231], ["N", 0.1667, 0.1667, 0.231], ["N", 0.3333, 0.5, 0.231], ["N", 0.5, 0.8333, 0.231], ["N", 0.5, 0.3333, 0.231], ["N", 0.6667, 0.6667, 0.231], ["N", 0.8333, 1.0, 0.231], ["N", 0.6667, 0.1667, 0.231], ["N", 0.8333, 0.5, 0.231], ["N", 0.0, 0.8333, 0.231], ["N", 1.0, 0.3333, 0.231], ["H", 0.3333, 1.0, 0.2523], ["H", 0.1667, 0.1667, 0.2523], ["H", 0.3333, 0.5, 0.2523], ["H", 0.5, 0.8333, 0.2523], ["H", 0.6667, 0.6667, 0.2523], ["H", 0.6667, 0.1667, 0.2523], ["H", 0.8333, 0.5, 0.2523], ["H", 0.0, 0.8333, 0.2523], ["H", 1.0, 0.3333, 0.2523], ["Si", 0.9844, 0.2583, 0.6494], ["O", 0.7711, 0.1175, 0.964], ["Si", 0.7992, 0.4749, 0.8626], ["O", 0.5798, 0.6262, 0.6924], ["Dy", 0.6185, 0.3013, 0.7091], ["N", 0.3975, 0.6524, 0.7807], ["O", 0.4234, 0.9675, 0.766], ["Dy", 0.219, 0.5959, 0.6879], ["O", 0.6876, 0.2932, 0.9574], ["O", 0.4846, 0.3084, 0.7484], ["O", 0.6095, 0.8158, 0.6267], ["O", 0.6506, 0.8649, 0.76], ["Si", 0.4998, 0.7176, 0.8932], ["Si", 0.8421, 0.0199, 0.953], ["Si", 0.5726, 0.7142, 0.777], ["Si", 0.2938, 0.4999, 0.8568], ["Si", 0.7188, 0.0116, 0.8988], ["O", 0.45, 0.3579, 0.9347], ["Dy", 0.6469, 0.0778, 0.7555], ["O", 0.0514, 0.6136, 0.9063], ["O", 0.8142, 0.6264, 0.6279], ["O", 0.7813, 0.612, 0.8663], ["Si", 0.4458, 0.4268, 0.7552], ["O", 0.8638, 0.8477, 0.6773], ["O", 0.3319, 0.677, 0.9641], ["O", 0.3469, 0.9909, 0.6711], ["O", 0.9205, 0.7392, 0.7478], ["Si", 0.1935, 0.1973, 0.8785], ["O", 0.4916, 0.0367, 0.9667], ["N", 0.173, 0.8562, 0.6249], ["O", 0.1908, 0.7897, 0.8639], ["O", 0.1881, 0.5377, 0.8752], ["Dy", 0.7856, 0.6978, 0.7152], ["O", 0.8527, 0.9784, 0.8346], ["Si", 0.4321, 0.9473, 0.9009], ["O", 0.7111, 0.168, 0.7983], ["N", 0.6652, 0.8415, 0.8928], ["O", 0.9904, 0.0858, 0.9681], ["Dy", 0.2846, 0.0382, 0.7805], ["O", 0.7233, 0.3676, 0.8371], ["Dy", 0.6766, 0.6808, 0.6488], ["N", 0.8412, 0.2075, 0.6284], ["O", 0.2888, 0.3594, 0.8687], ["Dy", 0.2101, 0.577, 0.9321], ["O", 0.008, 0.3786, 0.6724], ["O", 0.9043, 0.6347, 0.8008], ["N", 0.3291, 0.7233, 0.6296], ["O", 0.2306, 0.344, 0.9603], ["O", 0.3922, 0.1185, 0.8157], ["O", 0.7345, 0.8618, 0.9626], ["Si", 0.9725, 0.9825, 0.6587], ["Si", 0.4958, 0.863, 0.6383], ["O", 0.0103, 0.4922, 0.9585], ["Si", 0.5444, 0.5298, 0.9359], ["O", 0.023, 0.8912, 0.9327], ["O", 0.3318, 0.8057, 0.7102], ["N", 0.545, 0.027, 0.626], ["Dy", 0.285, 0.7401, 0.7549], ["Dy", 0.9783, 0.333, 0.7337], ["O", 0.1516, 0.7984, 0.7756], ["O", 0.9542, 0.2549, 0.8303], ["O", 0.89, 0.1387, 0.7551], ["O", 0.1083, 0.4449, 0.7806], ["Dy", 0.855, 0.9889, 0.7873], ["Dy", 0.3231, 0.317, 0.6481], ["Si", 0.1639, 0.7059, 0.6355], ["O", 0.0143, 0.8648, 0.8746], ["O", 0.0983, 0.6715, 0.6669], ["Dy", 0.865, 0.4828, 0.6557], ["O", 0.5363, 0.07, 0.7123], ["Si", 0.6325, 0.1252, 0.9495], ["O", 0.5852, 0.5868, 0.7589], ["Dy", 0.5685, 0.1393, 0.8336], ["Dy", 0.8541, 0.7674, 0.8294], ["O", 0.3954, 0.7784, 0.9046], ["Si", 0.6795, 0.1863, 0.6383], ["Si", 0.9081, 0.1249, 0.8505], ["O", 0.3271, 0.3833, 0.78], ["O", 0.3319, 0.1408, 0.6265], ["Si", 0.437, 0.4778, 0.6968], ["N", 0.0076, 0.9149, 0.7939], ["O", 0.4921, 0.4931, 0.6275], ["O", 0.0345, 0.1465, 0.8712], ["O", 0.8546, 0.0461, 0.9197], ["O", 0.1884, 0.8401, 0.9632], ["O", 0.4701, 0.9959, 0.8694], ["O", 0.2574, 0.4832, 0.8247], ["Si", 0.1014, 0.6254, 0.8737], ["O", 0.1397, 0.0313, 0.6628], ["O", 0.2652, 0.1119, 0.9578], ["Si", 0.1814, 0.9248, 0.8778], ["O", 0.9303, 0.946, 0.626], ["O", 0.9686, 0.5352, 0.8532], ["O", 0.6977, 0.2453, 0.6701], ["O", 0.3163, 0.4712, 0.6764], ["O", 0.6769, 0.3213, 0.6235], ["O", 0.2451, 0.0899, 0.8678], ["Si", 0.25, 0.9966, 0.646], ["Si", 0.2688, 0.4906, 0.7904], ["N", 0.2771, 0.9485, 0.9102], ["O", 0.3707, 0.4523, 0.7277], ["O", 0.1393, 0.5479, 0.7276], ["O", 0.4628, 0.5902, 0.9162], ["O", 0.6816, 0.7516, 0.8031], ["O", 0.4453, 0.6344, 0.8638], ["O", 0.199, 0.2009, 0.9127], ["O", 0.1263, 0.3056, 0.6286], ["O", 0.7705, 0.39, 0.8917], ["O", 0.0416, 0.5579, 0.6213], ["Dy", 0.8956, 0.3805, 0.8069], ["O", 0.5391, 0.5748, 0.9672], ["Si", 0.9906, 0.7661, 0.7788], ["Si", 0.183, 0.9411, 0.9399], ["Si", 0.4341, 0.9433, 0.6924], ["O", 0.5125, 0.8801, 0.6722], ["O", 0.7748, 0.3039, 0.7383], ["O", 0.7731, 0.5237, 0.6923], ["Si", 0.2834, 0.2567, 0.9413], ["Dy", 0.8452, 0.7949, 0.9035], ["O", 0.4554, 0.3479, 0.6858], ["Dy", 0.8432, 0.4835, 0.9298], ["N", 0.6014, 0.0466, 0.9175], ["O", 0.7827, 0.1128, 0.8717], ["O", 0.7087, 0.5875, 0.9275], ["O", 0.9729, 0.1261, 0.6679]]}, "structure_after_r2scan": {"lattice_angstrom": [[9.567, 5.524, 0.0], [-9.567, 5.524, 0.0], [0.0, 0.0, 47.748]], "sites_fractional": [["Ga", 0.0081, 0.5091, 0.5836], ["Ga", 0.1708, 0.8425, 0.5858], ["Ga", 0.9945, 0.9954, 0.5881], ["Ga", 0.1629, 0.3329, 0.5882], ["Ga", 0.3342, 0.6744, 0.5892], ["Ga", 0.3374, 0.1644, 0.587], ["Ga", 0.5003, 0.5005, 0.5888], ["Ga", 0.6647, 0.8367, 0.5873], ["Ga", 0.5083, 0.008, 0.5866], ["Ga", 0.6703, 0.3356, 0.5856], ["Ga", 0.837, 0.6643, 0.5899], ["Ga", 0.8375, 0.1734, 0.588], ["N", 0.1746, 0.6772, 0.5721], ["N", 0.3404, 0.0048, 0.5728], ["N", 0.1667, 0.1653, 0.5758], ["N", 0.332, 0.5024, 0.5762], ["N", 0.5005, 0.8356, 0.5735], ["N", 0.5004, 0.3348, 0.5744], ["N", 0.6689, 0.669, 0.5759], ["N", 0.8323, 0.003, 0.5745], ["N", 0.673, 0.1714, 0.5723], ["N", 0.8362, 0.5026, 0.5732], ["N", 0.9978, 0.8323, 0.5741], ["N", 0.0041, 0.3379, 0.5734], ["Ga", 0.169, 0.6688, 0.5324], ["Ga", 0.3347, 0.0005, 0.5327], ["Ga", 0.1664, 0.1662, 0.534], ["Ga", 0.333, 0.5009, 0.5343], ["Ga", 0.4995, 0.8333, 0.5332], ["Ga", 0.4999, 0.3336, 0.5334], ["Ga", 0.6676, 0.6672, 0.5343], ["Ga", 0.8328, 0.0005, 0.5336], ["Ga", 0.6676, 0.1669, 0.5326], ["Ga", 0.8334, 0.5009, 0.5329], ["Ga", 0.9989, 0.8324, 0.5335], ["Ga", 0.0002, 0.3332, 0.5329], ["N", 0.0, 0.5, 0.5198], ["N", 0.1667, 0.8333, 0.5198], ["N", 0.0, 0.0, 0.5198], ["N", 0.1667, 0.3333, 0.5198], ["N", 0.3333, 0.6667, 0.5198], ["N", 0.3333, 0.1667, 0.5198], ["N", 0.5, 0.5, 0.5198], ["N", 0.6667, 0.8333, 0.5198], ["N", 0.5, 0.0, 0.5198], ["N", 0.6667, 0.3333, 0.5198], ["N", 0.8333, 0.6667, 0.5198], ["N", 0.8333, 0.1667, 0.5198], ["Ga", 0.0, 0.5, 0.4788], ["Ga", 0.1667, 0.8333, 0.4788], ["Ga", 0.0, 0.0, 0.4788], ["Ga", 0.1667, 0.3333, 0.4788], ["Ga", 0.3333, 0.6667, 0.4788], ["Ga", 0.3333, 0.1667, 0.4788], ["Ga", 0.5, 0.5, 0.4788], ["Ga", 0.6667, 0.8333, 0.4788], ["Ga", 0.5, 0.0, 0.4788], ["Ga", 0.6667, 0.3333, 0.4788], ["Ga", 0.8333, 0.6667, 0.4788], ["Ga", 0.8333, 0.1667, 0.4788], ["N", 0.1667, 0.6667, 0.4654], ["N", 0.3333, 1.0, 0.4654], ["N", 0.1667, 0.1667, 0.4654], ["N", 0.3333, 0.5, 0.4654], ["N", 0.5, 0.8333, 0.4654], ["N", 0.5, 0.3333, 0.4654], ["N", 0.6667, 0.6667, 0.4654], ["N", 0.8333, 1.0, 0.4654], ["N", 0.6667, 0.1667, 0.4654], ["N", 0.8333, 0.5, 0.4654], ["N", 0.0, 0.8333, 0.4654], ["N", 1.0, 0.3333, 0.4654], ["Ga", 0.1667, 0.6667, 0.4244], ["Ga", 0.3333, 1.0, 0.4244], ["Ga", 0.1667, 0.1667, 0.4244], ["Ga", 0.3333, 0.5, 0.4244], ["Ga", 0.5, 0.8333, 0.4244], ["Ga", 0.5, 0.3333, 0.4244], ["Ga", 0.6667, 0.6667, 0.4244], ["Ga", 0.8333, 1.0, 0.4244], ["Ga", 0.6667, 0.1667, 0.4244], ["Ga", 0.8333, 0.5, 0.4244], ["Ga", 0.0, 0.8333, 0.4244], ["Ga", 1.0, 0.3333, 0.4244], ["N", 0.0, 0.5, 0.411], ["N", 0.1667, 0.8333, 0.411], ["N", 0.0, 0.0, 0.411], ["N", 0.1667, 0.3333, 0.411], ["N", 0.3333, 0.6667, 0.411], ["N", 0.3333, 0.1667, 0.411], ["N", 0.5, 0.5, 0.411], ["N", 0.6667, 0.8333, 0.411], ["N", 0.5, 0.0, 0.411], ["N", 0.6667, 0.3333, 0.411], ["N", 0.8333, 0.6667, 0.411], ["N", 0.8333, 0.1667, 0.411], ["Ga", 0.0, 0.5, 0.37], ["Ga", 0.1667, 0.8333, 0.37], ["Ga", 0.0, 0.0, 0.37], ["Ga", 0.1667, 0.3333, 0.37], ["Ga", 0.3333, 0.6667, 0.37], ["Ga", 0.3333, 0.1667, 0.37], ["Ga", 0.5, 0.5, 0.37], ["Ga", 0.6667, 0.8333, 0.37], ["Ga", 0.5, 0.0, 0.37], ["Ga", 0.6667, 0.3333, 0.37], ["Ga", 0.8333, 0.6667, 0.37], ["Ga", 0.8333, 0.1667, 0.37], ["N", 0.1667, 0.6667, 0.3566], ["N", 0.3333, 1.0, 0.3566], ["N", 0.1667, 0.1667, 0.3566], ["N", 0.3333, 0.5, 0.3566], ["N", 0.5, 0.8333, 0.3566], ["N", 0.5, 0.3333, 0.3566], ["N", 0.6667, 0.6667, 0.3566], ["N", 0.8333, 1.0, 0.3566], ["N", 0.6667, 0.1667, 0.3566], ["N", 0.8333, 0.5, 0.3566], ["N", 0.0, 0.8333, 0.3566], ["N", 1.0, 0.3333, 0.3566], ["H", 0.3333, 1.0, 0.3353], ["H", 0.1667, 0.1667, 0.3353], ["H", 0.3333, 0.5, 0.3353], ["H", 0.5, 0.8333, 0.3353], ["H", 0.6667, 0.6667, 0.3353], ["H", 0.6667, 0.1667, 0.3353], ["H", 0.8333, 0.5, 0.3353], ["H", 0.0, 0.8333, 0.3353], ["H", 1.0, 0.3333, 0.3353], ["Ga", 0.0061, 0.4979, 0.9972], ["Ga", 0.1671, 0.8278, 0.0006], ["Ga", 0.9963, 0.0065, 0.0011], ["Ga", 0.1699, 0.3288, 0.998], ["Ga", 0.3332, 0.6645, 0.0], ["Ga", 0.3245, 0.1516, 0.9987], ["Ga", 0.4957, 0.4988, 0.0014], ["Ga", 0.6666, 0.8281, 0.9991], ["Ga", 0.4948, 0.9947, 0.0026], ["Ga", 0.6632, 0.3227, 0.9975], ["Ga", 0.8317, 0.6665, 0.0065], ["Ga", 0.8292, 0.1619, 0.0028], ["N", 0.1626, 0.6619, 0.0141], ["N", 0.3283, 0.9949, 0.015], ["N", 0.1692, 0.1652, 0.0138], ["N", 0.329, 0.4958, 0.0143], ["N", 0.5029, 0.8313, 0.0134], ["N", 0.4961, 0.3255, 0.0101], ["N", 0.6663, 0.6651, 0.0152], ["N", 0.8272, 0.9958, 0.0157], ["N", 0.6655, 0.1663, 0.015], ["N", 0.8314, 0.4956, 0.0107], ["N", 0.9992, 0.8362, 0.0124], ["N", 0.0014, 0.3294, 0.0119], ["Ga", 0.1664, 0.6658, 0.0542], ["Ga", 0.3327, 0.0001, 0.055], ["Ga", 0.1678, 0.1678, 0.0542], ["Ga", 0.3318, 0.4994, 0.0544], ["Ga", 0.5007, 0.8327, 0.0541], ["Ga", 0.4992, 0.3314, 0.0531], ["Ga", 0.6655, 0.6675, 0.0556], ["Ga", 0.832, 0.9991, 0.0553], ["Ga", 0.6666, 0.1668, 0.055], ["Ga", 0.8335, 0.4973, 0.054], ["Ga", 0.0019, 0.8358, 0.0546], ["Ga", 0.0016, 0.3333, 0.0535], ["N", 0.0, 0.5, 0.0678], ["N", 0.1667, 0.8333, 0.0678], ["N", 0.0, 0.0, 0.0678], ["N", 0.1667, 0.3333, 0.0678], ["N", 0.3333, 0.6667, 0.0678], ["N", 0.3333, 0.1667, 0.0678], ["N", 0.5, 0.5, 0.0678], ["N", 0.6667, 0.8333, 0.0678], ["N", 0.5, 0.0, 0.0678], ["N", 0.6667, 0.3333, 0.0678], ["N", 0.8333, 0.6667, 0.0678], ["N", 0.8333, 0.1667, 0.0678], ["Ga", 0.0, 0.5, 0.1088], ["Ga", 0.1667, 0.8333, 0.1088], ["Ga", 0.0, 0.0, 0.1088], ["Ga", 0.1667, 0.3333, 0.1088], ["Ga", 0.3333, 0.6667, 0.1088], ["Ga", 0.3333, 0.1667, 0.1088], ["Ga", 0.5, 0.5, 0.1088], ["Ga", 0.6667, 0.8333, 0.1088], ["Ga", 0.5, 0.0, 0.1088], ["Ga", 0.6667, 0.3333, 0.1088], ["Ga", 0.8333, 0.6667, 0.1088], ["Ga", 0.8333, 0.1667, 0.1088], ["N", 0.1667, 0.6667, 0.1222], ["N", 0.3333, 1.0, 0.1222], ["N", 0.1667, 0.1667, 0.1222], ["N", 0.3333, 0.5, 0.1222], ["N", 0.5, 0.8333, 0.1222], ["N", 0.5, 0.3333, 0.1222], ["N", 0.6667, 0.6667, 0.1222], ["N", 0.8333, 1.0, 0.1222], ["N", 0.6667, 0.1667, 0.1222], ["N", 0.8333, 0.5, 0.1222], ["N", 0.0, 0.8333, 0.1222], ["N", 1.0, 0.3333, 0.1222], ["Ga", 0.1667, 0.6667, 0.1632], ["Ga", 0.3333, 1.0, 0.1632], ["Ga", 0.1667, 0.1667, 0.1632], ["Ga", 0.3333, 0.5, 0.1632], ["Ga", 0.5, 0.8333, 0.1632], ["Ga", 0.5, 0.3333, 0.1632], ["Ga", 0.6667, 0.6667, 0.1632], ["Ga", 0.8333, 1.0, 0.1632], ["Ga", 0.6667, 0.1667, 0.1632], ["Ga", 0.8333, 0.5, 0.1632], ["Ga", 0.0, 0.8333, 0.1632], ["Ga", 1.0, 0.3333, 0.1632], ["N", 0.0, 0.5, 0.1766], ["N", 0.1667, 0.8333, 0.1766], ["N", 0.0, 0.0, 0.1766], ["N", 0.1667, 0.3333, 0.1766], ["N", 0.3333, 0.6667, 0.1766], ["N", 0.3333, 0.1667, 0.1766], ["N", 0.5, 0.5, 0.1766], ["N", 0.6667, 0.8333, 0.1766], ["N", 0.5, 0.0, 0.1766], ["N", 0.6667, 0.3333, 0.1766], ["N", 0.8333, 0.6667, 0.1766], ["N", 0.8333, 0.1667, 0.1766], ["Ga", 0.0, 0.5, 0.2176], ["Ga", 0.1667, 0.8333, 0.2176], ["Ga", 0.0, 0.0, 0.2176], ["Ga", 0.1667, 0.3333, 0.2176], ["Ga", 0.3333, 0.6667, 0.2176], ["Ga", 0.3333, 0.1667, 0.2176], ["Ga", 0.5, 0.5, 0.2176], ["Ga", 0.6667, 0.8333, 0.2176], ["Ga", 0.5, 0.0, 0.2176], ["Ga", 0.6667, 0.3333, 0.2176], ["Ga", 0.8333, 0.6667, 0.2176], ["Ga", 0.8333, 0.1667, 0.2176], ["N", 0.1667, 0.6667, 0.231], ["N", 0.3333, 1.0, 0.231], ["N", 0.1667, 0.1667, 0.231], ["N", 0.3333, 0.5, 0.231], ["N", 0.5, 0.8333, 0.231], ["N", 0.5, 0.3333, 0.231], ["N", 0.6667, 0.6667, 0.231], ["N", 0.8333, 1.0, 0.231], ["N", 0.6667, 0.1667, 0.231], ["N", 0.8333, 0.5, 0.231], ["N", 0.0, 0.8333, 0.231], ["N", 1.0, 0.3333, 0.231], ["H", 0.3333, 1.0, 0.2523], ["H", 0.1667, 0.1667, 0.2523], ["H", 0.3333, 0.5, 0.2523], ["H", 0.5, 0.8333, 0.2523], ["H", 0.6667, 0.6667, 0.2523], ["H", 0.6667, 0.1667, 0.2523], ["H", 0.8333, 0.5, 0.2523], ["H", 0.0, 0.8333, 0.2523], ["H", 1.0, 0.3333, 0.2523], ["Si", 0.9904, 0.256, 0.6479], ["O", 0.7662, 0.1173, 0.9635], ["Si", 0.7815, 0.4759, 0.8669], ["O", 0.6017, 0.6204, 0.6951], ["Dy", 0.6263, 0.2903, 0.7069], ["N", 0.3732, 0.6428, 0.7865], ["O", 0.4161, 0.9659, 0.7665], ["Dy", 0.2121, 0.5777, 0.6896], ["O", 0.6858, 0.2958, 0.9577], ["O", 0.4125, 0.2602, 0.7558], ["O", 0.613, 0.8097, 0.6266], ["O", 0.6189, 0.8363, 0.7636], ["Si", 0.4889, 0.7171, 0.8929], ["Si", 0.8365, 0.0193, 0.9523], ["Si", 0.5464, 0.6907, 0.783], ["Si", 0.2771, 0.494, 0.859], ["Si", 0.7098, 0.0086, 0.8983], ["O", 0.4367, 0.3556, 0.9337], ["Dy", 0.6395, 0.0771, 0.7579], ["O", 0.0449, 0.6183, 0.9084], ["O", 0.8131, 0.6232, 0.6278], ["O", 0.7707, 0.6167, 0.8706], ["Si", 0.4011, 0.3984, 0.7597], ["O", 0.8729, 0.8469, 0.675], ["O", 0.3305, 0.6811, 0.9636], ["O", 0.3523, 0.9868, 0.6711], ["O", 0.8895, 0.7105, 0.7506], ["Si", 0.1806, 0.1959, 0.8795], ["O", 0.4884, 0.0425, 0.9668], ["N", 0.178, 0.8547, 0.6253], ["O", 0.1768, 0.7876, 0.8646], ["O", 0.173, 0.5361, 0.8769], ["Dy", 0.8181, 0.6964, 0.7107], ["O", 0.851, 0.994, 0.8317], ["Si", 0.4226, 0.9476, 0.901], ["O", 0.6954, 0.1897, 0.7986], ["N", 0.6552, 0.8389, 0.8921], ["O", 0.9841, 0.0861, 0.9679], ["Dy", 0.2778, 0.0415, 0.7789], ["O", 0.6971, 0.3723, 0.8415], ["Dy", 0.672, 0.6706, 0.6492], ["N", 0.8466, 0.2055, 0.6272], ["O", 0.2808, 0.3616, 0.8729], ["Dy", 0.2037, 0.5748, 0.932], ["O", 0.0177, 0.3828, 0.6687], ["O", 0.9036, 0.6285, 0.8036], ["N", 0.3337, 0.7212, 0.6289], ["O", 0.222, 0.3431, 0.9603], ["O", 0.3696, 0.1106, 0.8164], ["O", 0.7298, 0.8613, 0.9623], ["Si", 0.9816, 0.9848, 0.6574], ["Si", 0.4991, 0.8577, 0.6383], ["O", 0.0094, 0.4904, 0.9592], ["Si", 0.5321, 0.5276, 0.9357], ["O", 0.0118, 0.8854, 0.9337], ["O", 0.3297, 0.7946, 0.7098], ["N", 0.5502, 0.0214, 0.6255], ["Dy", 0.2891, 0.743, 0.7559], ["Dy", 0.9738, 0.3381, 0.7454], ["O", 0.1383, 0.7901, 0.7716], ["O", 0.9376, 0.2741, 0.8336], ["O", 0.8685, 0.1204, 0.7561], ["O", 0.0781, 0.4533, 0.7855], ["Dy", 0.8347, 0.9607, 0.7858], ["Dy", 0.3267, 0.3142, 0.65], ["Si", 0.17, 0.7045, 0.6361], ["O", 0.0047, 0.8685, 0.875], ["O", 0.1036, 0.6674, 0.6672], ["Dy", 0.8723, 0.474, 0.6539], ["O", 0.5369, 0.0609, 0.7126], ["Si", 0.6281, 0.1275, 0.9489], ["O", 0.5384, 0.5427, 0.7707], ["Dy", 0.5493, 0.1428, 0.8339], ["Dy", 0.8553, 0.773, 0.8309], ["O", 0.3861, 0.7787, 0.9048], ["Si", 0.6842, 0.1797, 0.6378], ["Si", 0.8991, 0.1344, 0.8496], ["O", 0.2602, 0.3628, 0.7782], ["O", 0.3387, 0.141, 0.6267], ["Si", 0.451, 0.4787, 0.6991], ["N", 0.9957, 0.9008, 0.7942], ["O", 0.4927, 0.4849, 0.6273], ["O", 0.0259, 0.1513, 0.8701], ["O", 0.8469, 0.0427, 0.9191], ["O", 0.1818, 0.8378, 0.9633], ["O", 0.4563, 0.9958, 0.8695], ["O", 0.2311, 0.4574, 0.8276], ["Si", 0.088, 0.6254, 0.8754], ["O", 0.1481, 0.0334, 0.6628], ["O", 0.2578, 0.1109, 0.9582], ["Si", 0.1717, 0.926, 0.8782], ["O", 0.9429, 0.9529, 0.6247], ["O", 0.9493, 0.5356, 0.8563], ["O", 0.7037, 0.2364, 0.6696], ["O", 0.3421, 0.4855, 0.6769], ["O", 0.6792, 0.3149, 0.6233], ["O", 0.236, 0.0919, 0.8687], ["Si", 0.2571, 0.9957, 0.6461], ["Si", 0.2368, 0.484, 0.794], ["N", 0.2672, 0.9486, 0.9105], ["O", 0.376, 0.4514, 0.7288], ["O", 0.1415, 0.5338, 0.7296], ["O", 0.4528, 0.5901, 0.9161], ["O", 0.6694, 0.7405, 0.8071], ["O", 0.4281, 0.6327, 0.8638], ["O", 0.1784, 0.1892, 0.9139], ["O", 0.134, 0.3028, 0.6278], ["O", 0.7606, 0.3914, 0.8957], ["O", 0.0472, 0.5605, 0.6206], ["Dy", 0.8721, 0.3981, 0.8111], ["O", 0.5248, 0.5702, 0.9672], ["Si", 0.9801, 0.7536, 0.7796], ["Si", 0.1731, 0.9373, 0.94], ["Si", 0.4348, 0.9332, 0.6927], ["O", 0.5162, 0.8748, 0.6721], ["O", 0.7644, 0.2996, 0.7398], ["O", 0.7851, 0.5113, 0.6907], ["Si", 0.2715, 0.2529, 0.9412], ["Dy", 0.8318, 0.7918, 0.9039], ["O", 0.4617, 0.3442, 0.6877], ["Dy", 0.841, 0.4941, 0.9324], ["N", 0.594, 0.0454, 0.9175], ["O", 0.7709, 0.109, 0.8715], ["O", 0.6977, 0.5868, 0.9289], ["O", 0.9804, 0.1267, 0.6669]]}, "definitions": "The barrier for holes is the channel's valence edge less the insulator's, and that for electrons is the insulator's conduction edge less the channel's. By our own rule, the glass's valence edge passes over one filled level for every 20 anions, which in oxides usually puts it 0.2 to 0.7 eV under the highest, and with nitrogen can put it further. Its conduction edge passes over up to as many empty levels that are spread over fewer than ten atoms.", "run_times": ["r²SCAN and HSE06 on the channel's crystal in our DFT code (4 atoms): 11 s on 16 vCPUs (Intel Xeon).", "melt, quench and vibrations of the glass with PET-MAD, 6 runs (109 atoms): 2,090 to 2,168 s each on 4 vCPUs (AMD EPYC).", "r²SCAN relaxation of the glass in our DFT code, 6 runs (109 atoms): 207 to 809 s each on 16 vCPUs (AMD EPYC, Intel Xeon).", "levels of the glass in our DFT code, once with HSE06 and twice with dielectric-dependent PBE0, 6 runs (109 atoms): 209 to 1,021 s each on 16 vCPUs (AMD EPYC, Intel Xeon).", "melt and quench of the insulator on the channel with PET-MAD, 10 runs (293 atoms): 909 to 2,349 s each on 16 vCPUs (AMD EPYC, Intel Xeon).", "r²SCAN relaxation of the stack in our DFT code, 10 runs (383 atoms): 430 to 835 s each on 16 vCPUs (AMD EPYC, Intel Xeon)."]}